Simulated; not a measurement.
{"formula": "LaCeBr5", "space_group": "P2_1/m", "property": "refractive index and optical absorption", "method": {"name": "r²SCAN+U by independent particles, moved to HSE06's gap, without excitons, local fields, phonons or spin–orbit coupling", "program": "dft", "known_error": "We have no test on magnets, and in our tests on 54 other crystals with direct gaps over 1.2 eV, it missed the refractive index measured below the gap by 3% on average."}, "notes": ["Spin–orbit coupling, which is left out, splits a partly filled f shell, and may change the gap and this spectrum markedly.", "The onsets share the error of HSE06's gap. We have no test on such magnets, and in our tests on 44 magnetic insulators of 3d metals HSE06 missed the measured gap by 0.7 eV on average.", "Coordinates of k are in the reciprocal axes of the conventional cell.", "The remaining notes are on the crystal's structure and ground state.", "In our tests on UO₂, CeO₂ and CeF₃, the gap in r²SCAN+U was about 1 to 3 eV too narrow (against the measured gaps in Chen and Kaltsoyannis, J. Phys. Chem. C 126, 11426, 2022; Lukens et al., Chemical Science, 2023; and Itoh et al., Journal of Luminescence, 2009).", "r²SCAN+U can choose the wrong magnetic order, or give one to a crystal that really has none."], "caution": "The crystal's structure or ground state is in some doubt; see the notes after the results.", "values": {"refractive_index_at_long_wavelengths": 2.25, "electronic_permittivity": 5.05, "refractive_index_at_589_nm": 1.96, "refractive_index_at_589_nm_by_polarisation": {"along b": 1.2, "at 28° from c": 2.05, "at 27° from a": 2.48}, "birefringence_at_long_wavelengths": 0.368, "birefringence_at_589_nm": 1.279, "abbe_number": null, "onset_of_direct_absorption_at_1_per_μm_eV": 1.35, "onset_above_band_gap_eV": 0.49, "onset_of_direct_absorption_at_10_per_μm_eV": 1.54, "direct_absorption_at_589_nm_per_μm": 11, "efficiency_of_an_ideal_solar_cell_0.5_μm_thick_by_direct_absorption_percent": 18.0}, "structure": {"cell": {"a": 7.887, "b": 4.281, "c": 13.595, "beta": 90.91}, "sites": [["La", "2e", 0.068, 0.25, 0.3365], ["Ce", "2e", 0.5713, 0.25, 0.843], ["Br", "2e", 0.1508, 0.25, 0.5677], ["Br", "2e", 0.3095, 0.25, 0.0124], ["Br", "2e", 0.6573, 0.25, 0.6239], ["Br", "2e", 0.6689, 0.25, 0.2294], ["Br", "2e", 0.9554, 0.25, 0.8238]], "relaxed_in": "r²SCAN+U (U = 1 eV on Ce)", "starting_structure": "a calculated one from the Alexandria database"}, "ground_state": {"method": "r²SCAN+U", "program": "dft", "energy_above_hull_meV_per_atom": 1, "magnetic_order": "ferromagnetic", "kind_of_order_is_decided_in_this_method": false}, "notes_on_the_results": {"notes": ["Every transition is moved up by 0.86 eV, which makes the least direct gap 1.32 eV, as in HSE06. The band gap in HSE06 is 0.86 eV, and without a phonon or the flip of a spin nothing is absorbed between the two.", "The transition across r²SCAN+U's least direct gap, at the zone-boundary point k = (0.5, 0, −0.5), is forbidden or nearly so: its Kane energy 2|p|²/m is under 0.01 eV. No transition at that point up to 3.0 eV higher has a mean Kane energy of 1 eV.", "Some polarisation reaches 1 per μm at 1.33 eV, and at 1.48 eV all of them do, a spread of 0.15 eV. The first polarisation lies along b and the last at 35° from c, 90° apart.", "Up to 8 eV, the mean ε₂, smoothed by 0.1 eV, has peaks of 2.6 at 1.6 eV, 2.9 at 1.9 eV and 2.0 at 3.0 eV.", "Light of 589 nm lies above the direct gap, so the index there is the real part of a complex one, which we haven't tested and which can change fast with the wavelength. The mean index doesn't rise from 656 nm to 486, where it is 2.41 and 2.07, so it has no Abbe number.", "Sunlight (AM1.5G) offers 52.2 mA/cm² above the band gap of 0.86 eV, of which a film 500 nm thick on a mirror, with no reflection at its front, absorbs 34.7 by direct transitions. With only the radiative loss of a perfect absorber with that gap, a film's efficiency would be 18.0%. That is as uncertain as the absorption near the edge.", "The shift exceeds the gap that it corrects, so the strength of the absorption near the edge is uncertain. Where that absorption is strong, the index is uncertain too, even at long wavelengths. In a magnet one shift for all transitions is crude, and those within an ion's own shell, which colour many such crystals, are missing. r²SCAN+U misplaces the f levels of La and Ce, so the transitions from or to them are unreliable.", "The remaining notes are on the crystal's structure and ground state.", "The magnetic order is undecided, since the lowest states are too close to rank with confidence.", "The gap depends on the order: in r²SCAN+U and on the same k-points, another state, with opposed spins and no net moment, has a gap that is 0.08 eV wider."]}, "run_times": {"this_property": ["HSE06 single point with band energies, 2 runs (14 atoms, 18 k-points, bands at 9 k-points, spin-polarised): 13 to 36 min each on 16 vCPUs.", "PBEsol+U single point, 2 runs (14 atoms, 6 k-points, spin-polarised): 49 s to 4.8 min each on 4 vCPUs (Intel Xeon).", "PBEsol+U search for the lowest filling of the orbitals (14 atoms, 6 k-points, spin-polarised, light settings): 81 s on 4 vCPUs (Intel Xeon).", "r²SCAN+U single point with independent-particle optics, 2 runs (14 atoms, 96 k-points, spin-polarised): 45 s (1 k-point for the optics, 67 empty bands) and 17 min (128 empty bands, k·p interpolation between the k-points) on 16 vCPUs.", "Together these used 18 vCPU-hours."]}}